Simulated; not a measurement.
{"formula": "BaCaBiSbO6", "space_group": "P222", "property": "electric field gradients and quadrupole couplings", "method": {"name": "r²SCAN", "program": "dft", "known_error": "In our tests on 74 crystals, 83 quadrupole couplings of various elements lay typically 10% from the measured ones, and within 25% four times in five, though small ones can be far off."}, "notes": ["The gradients are for atoms at rest. Vzz is the tensor's principal value of largest size. A coupling is the size of eQVzz/h, for the isotope's tabulated quadrupole moment Q (Stone, IAEA, INDC(NDS)-0833, 2021, and for Bi arXiv:2503.19488). A site's number counts its element's sites in the structure's order. The gradients are calculated with harder PAW data than usual, which can change the gradients at elements other than Bi by about a tenth.", "Spin–orbit coupling is left out, which can move the gradients at and beside Bi and Sb. In our tests it moved some heavy elements' by next to nothing, and Bi's in Bi₂Se₃ by over half.", "The remaining notes are on the crystal's structure and ground state.", "With spin–orbit coupling a gap in r²SCAN is usually too narrow, so it needn't be nearer the real one than the gap without."], "caution": "Some of these results are doubtful; see the notes after them.", "values": {"sites": {"Ba1": {"Vzz_1e21_V_per_m2": -11.6, "asymmetry": 0.46, "isotope": "137Ba", "quadrupole_coupling_size_MHz": 66.2, "highest_NQR_line_MHz": 34.3}, "Ba2": {"Vzz_1e21_V_per_m2": -19.6, "asymmetry": 0.88, "isotope": "137Ba", "quadrupole_coupling_size_MHz": 112, "highest_NQR_line_MHz": 62.7}, "Ba3": {"Vzz_1e21_V_per_m2": 14.9, "asymmetry": 0.23, "isotope": "137Ba", "quadrupole_coupling_size_MHz": 85.1, "highest_NQR_line_MHz": 43.0}, "Ba4": {"Vzz_1e21_V_per_m2": -8.72, "asymmetry": 0.1, "isotope": "137Ba", "quadrupole_coupling_size_MHz": 49.7, "highest_NQR_line_MHz": 24.9}, "Ca1": {"Vzz_1e21_V_per_m2": 9.48, "asymmetry": 0.06, "isotope": "43Ca", "quadrupole_coupling_size_MHz": 9.35, "highest_NQR_line_MHz": 2.0}, "Ca2": {"Vzz_1e21_V_per_m2": 8.53, "asymmetry": 0.14, "isotope": "43Ca", "quadrupole_coupling_size_MHz": 8.42, "highest_NQR_line_MHz": 1.8}, "Ca3": {"Vzz_1e21_V_per_m2": 4.29, "asymmetry": 0.06, "isotope": "43Ca", "quadrupole_coupling_size_MHz": 4.23, "highest_NQR_line_MHz": 0.906}, "Ca4": {"Vzz_1e21_V_per_m2": 7.41, "asymmetry": 0.15, "isotope": "43Ca", "quadrupole_coupling_size_MHz": 7.31, "highest_NQR_line_MHz": 1.56}, "Bi": {"Vzz_1e21_V_per_m2": -9.11, "asymmetry": 0.36, "Vzz_axis": "towards a neighbouring O", "isotope": "209Bi", "quadrupole_coupling_size_MHz": 93.0, "highest_NQR_line_MHz": 15.3}, "Sb": {"Vzz_1e21_V_per_m2": -1.41, "asymmetry": 0.94, "isotope": "121Sb", "quadrupole_coupling_size_MHz": 18.5, "highest_NQR_line_MHz": 4.94}, "O1": {"Vzz_1e21_V_per_m2": 8.91, "asymmetry": 0.08, "isotope": "17O", "quadrupole_coupling_size_MHz": 5.52, "highest_NQR_line_MHz": 1.65}, "O2": {"Vzz_1e21_V_per_m2": 8.84, "asymmetry": 0.08, "isotope": "17O", "quadrupole_coupling_size_MHz": 5.47, "highest_NQR_line_MHz": 1.64}, "O3": {"Vzz_1e21_V_per_m2": 8.86, "asymmetry": 0.15, "isotope": "17O", "quadrupole_coupling_size_MHz": 5.48, "highest_NQR_line_MHz": 1.64}, "O4": {"Vzz_1e21_V_per_m2": 9.57, "asymmetry": 0.25, "isotope": "17O", "quadrupole_coupling_size_MHz": 5.92, "highest_NQR_line_MHz": 1.76}, "O5": {"Vzz_1e21_V_per_m2": 9.5, "asymmetry": 0.2, "isotope": "17O", "quadrupole_coupling_size_MHz": 5.88, "highest_NQR_line_MHz": 1.75}, "O6": {"Vzz_1e21_V_per_m2": 8.9, "asymmetry": 0.17, "isotope": "17O", "quadrupole_coupling_size_MHz": 5.51, "highest_NQR_line_MHz": 1.64}}}, "structure": {"cell": {"a": 8.358, "b": 8.411, "c": 8.45}, "sites": [["Ba", "1a", 0, 0, 0], ["Ba", "1b", 0.5, 0, 0], ["Ba", "1c", 0, 0.5, 0], ["Ba", "1h", 0.5, 0.5, 0.5], ["Ca", "1d", 0, 0, 0.5], ["Ca", "1e", 0.5, 0.5, 0], ["Ca", "1f", 0.5, 0, 0.5], ["Ca", "1g", 0, 0.5, 0.5], ["Bi", "4u", 0.2523, 0.2496, 0.7411], ["Sb", "4u", 0.2521, 0.2481, 0.2614], ["O", "4u", 0.0231, 0.1971, 0.3082], ["O", "4u", 0.1991, 0.4763, 0.3005], ["O", "4u", 0.2095, 0.2592, 0.0312], ["O", "4u", 0.3023, 0.0159, 0.2475], ["O", "4u", 0.3141, 0.2214, 0.4895], ["O", "4u", 0.4802, 0.3081, 0.2083]], "relaxed_in": "r²SCAN", "starting_structure": "a calculated one from the Materials Project"}, "ground_state": {"method": "r²SCAN", "program": "dft", "energy_above_hull_meV_per_atom": 66, "magnetic_order": "none"}, "notes_on_the_results": {"notes": ["By Löwdin's projections, Bi's p orbital along the axis of Vzz holds 0.54 electrons, and the two across it 0.53 each on average. These counts move charge from anions to cations, so they compare only between sites with like neighbours, and to about 0.03 electron. In our tests an imbalance of under 0.2 electron followed the gradient poorly.", "Where the asymmetry is near 1, Vzz's sign and axis say little.", "The remaining notes are on the crystal's structure and ground state.", "The ground state's band edges weren't searched for again with spin–orbit coupling, so its gap with that may be too wide.", "Without spin–orbit coupling, a wide gap in r²SCAN of an oxide of Bi is typically within about 10% of the measured edge of absorption."]}, "run_times": {"this_property": ["r²SCAN single point with electric field gradients (40 atoms, 96 k-points, 800 eV cutoff): 3.8 min on 16 vCPUs (Intel Xeon).", "r²SCAN single point (40 atoms, 96 k-points): 46 s on 16 vCPUs (AMD EPYC).", "Together these used 73 vCPU-minutes."]}}